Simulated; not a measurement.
{"formula": "TaRh3", "space_group": "Pm-3m", "property": "surface energy and work function", "of": {"face": "(1 1 0)", "terminations": ["TaRh, with 2 Rh at 1.37 Å beneath it as cut", "2 Rh, with TaRh at 1.37 Å beneath it as cut"]}, "method": {"name": "r²SCAN on a slab", "program": "dft", "known_error": "In our r²SCAN tests, work functions were 0.2 eV too low on average and up to 0.7 (37 faces of 16 crystals), and five elements' mean surface energies within 21% of measurement; compounds' are untested."}, "notes": ["The surface stress is rough: in our test on one face of a metal, it went from 0.8 to 1.9 N/m with the mesh and the thickness.", "The cut breaks 28.4 Rh–Rh (2.73 Å) and 28.4 Ta–Rh (2.73 Å) bonds per nm², for the two new faces together.", "The slab's two sides differ, so its energy and stress are their means, and any pair of numbers is in the order of the terminations.", "The slab is bare and stoichiometric. A learned potential (PET-OMat) chose its cut and starting positions, from which r²SCAN relaxed it, with its middle held. A reconstruction may have been missed, and no other thickness was tried.", "The values leave out spin–orbit coupling."], "values": {"mean_surface_energy_J_per_m2": 2.84, "work_function_eV": [4.1, 4.21], "mean_tensile_surface_stress_averaged_over_directions_N_per_m": 1.8, "outer_atoms_move_out_from_slab_middle_A": [{"Rh": -0.09, "Ta": -0.22}, {"Rh": -0.12}]}, "structure": {"cell": {"a": 3.864}, "sites": [["Ta", "1a", 0, 0, 0], ["Rh", "3c", 0, 0.5, 0.5]], "relaxed_in": "r²SCAN", "starting_structure": "a measured one from the Crystallography Open Database", "slab": {"atoms": 24, "thickness_A": 16.4, "surface_cell": {"a": 3.86, "b": 5.46, "gamma": 90.0}}}, "ground_state": {"method": "r²SCAN", "program": "dft", "energy_above_hull_meV_per_atom": 0, "magnetic_order": "none"}, "notes_on_the_results": {"notes": ["Another cut of this face gives 2.88 J/m²."]}, "run_times": {"this_property": ["The learned potential PET-OMat, first guess at the structure, which DFT may not use (4 atoms): 10 s on 4 vCPUs (AMD EPYC).", "The learned potential PET-OMat, screening and relaxations of candidate slabs, 3 runs (at most 112 atoms): from 22 s (1 face) to 73 s (8 faces) on 16 vCPUs (AMD EPYC), summing to 2.0 min.", "r²SCAN relaxation in a fixed cell, 5 runs (cell with vacuum): from 49 s (28 atoms, 49 k-points, 4 steps) to 3.0 min (48 atoms, 35 k-points, 4 steps) on 16 vCPUs, summing to 11 min.", "r²SCAN single point, 4 runs (cell with vacuum): from 18 s (28 atoms, 100 k-points) to 1.8 min (48 atoms, 70 k-points) on 16 vCPUs (AMD EPYC), summing to 4.1 min.", "r²SCAN single point, 6 runs: from 7 s (4 atoms, 3,000 k-points) to 45 s (8 atoms, 1,680 k-points) on 4 vCPUs (AMD EPYC), summing to 2.2 min.", "Together these used 4.7 vCPU-hours.", "These runs were for 5 cuts of its faces together."]}}